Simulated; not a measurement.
{"title": "The resistivity that Nb's own point defects add", "method": "Plane-wave PAW DFT, at 570 eV with a Fermi–Dirac smearing of 0.1 eV. In a small cell of 64 sites, r²SCAN relaxed each defect from one or more shaken starts with no symmetry, and the lowest end was searched for lower electronic and magnetic states in each functional but LAK, which is run without spin, and only where r²SCAN finds no moment. A moment that gains under 0.01 eV is dropped. That form, and up to two within 0.2 eV of it, were then relaxed with their symmetry held in a large cell of 216 sites at the crystal's own lattice, which chose between them. The resistivity is that of a lone defect in the infinite metal, to all orders in the large cell's self-consistent potential (on 4×4×4 k-points), and is averaged over its equivalent sites and orientations. One at.% is one defect for each 100 of the crystal's atoms. PBEsol, RPBE and LAK take the same structure, scaled to their own volume of the crystal. It's the cold, dilute limit, with no phonons, clusters or Kondo effect, and with no spin–orbit coupling unless that is named.", "our tests": "In our r²SCAN tests on about ten symmetric defects in six good metals, a denser mesh or a smearing of 0.04 eV changed the resistivity by at most 2%, and a cell of half the size by at most 4% (or 5% for one very weak scatterer). On 28 impurities' places, about twice as many fresh starts of the same kinds found nothing lower by more than about 0.01 eV, but other kinds of start often did. The functionals' spread is no bound on the error.", "lab check": "This method passed its lab check on elemental metals. The main method differed from the measured residual resistivities of 67 solutes and vacancies, in 12 elemental metals, by 30% on average, where our limit for passing is 35%. The 6 vacancies were off by a factor of 1.6 on average (5 too high), and the 12 solutes in cobalt by a factor of 1.6 on average (11 too low). The worst was a magnetic solute, too low by a factor of 4.9 in r²SCAN, but within a quarter in three other functionals. The main method differed from 6 less certain values, among them Ru's only two, by a factor of 2.3 on average. We found no measurement for Rh, Ir or a compound.", "host": {"formula": "Nb", "structure": "bcc", "space group": "Im-3m (229)", "a, b and c in r²SCAN, Å": [3.304, 3.304, 3.304]}, "defects": [{"defect": "a vacancy on the Nb site", "the added resistivity in the dilute limit, in µΩ·cm per at.%, as a mean over directions": {"r²SCAN": 5.29, "PBEsol": 4.96, "RPBE": 5.22, "LAK": 5.9}, "the methods' range, as % of their mean": 18, "that resistivity from the small cell, in r²SCAN": {"relaxed": 5.78, "with the host's atoms left on their sites": 3.7}, "the relaxed defect, in r²SCAN": {"nearest atoms' distances from the empty site, Å (and those of their sites in the perfect crystal)": ["8 Nb at 2.73 (2.86)", "6 Nb at 3.36 (3.30)"], "largest move of a host atom, Å": 0.13, "swelling of the crystal at a fixed number of sites, Å³, from the stress": -8.2}, "search": {"starts": 1}}], "series": ["The resistivity of vacancies in conductors for wiring"], "structures, in r²SCAN": {"crystal": {"primitive vectors, Å": [[-1.6522, 1.6522, 1.6522], [1.6522, -1.6522, 1.6522], [1.6522, 1.6522, -1.6522]], "atoms, Å": ["Nb 0 0 0"], "supercell, in primitive vectors": [[6, 0, 0], [0, 6, 0], [0, 0, 6]]}, "a vacancy on the Nb site": {"place in the crystal, Å": [0.0, 0.0, 0.0], "nearest atoms, from there": ["Nb 1.579 1.579 -1.579", "Nb -1.579 -1.579 1.579", "Nb 1.579 -1.579 1.579", "Nb -1.579 1.579 -1.579", "Nb -1.579 1.579 1.579", "Nb 1.579 1.579 1.579", "Nb 1.579 -1.579 -1.579", "Nb -1.579 -1.579 -1.579", "Nb 3.362 0 0", "Nb -3.362 0 0", "Nb 0 3.362 0", "Nb 0 0 3.362", "Nb 0 -3.362 0", "Nb 0 0 -3.362", "Nb 0 -3.282 3.282", "Nb 0 3.282 -3.282", "Nb -3.282 0 3.282", "Nb 3.282 3.282 0", "Nb 3.282 0 3.282", "Nb -3.282 3.282 0", "Nb 0 3.282 3.282", "Nb 0 -3.282 -3.282", "Nb 3.282 0 -3.282", "Nb 3.282 -3.282 0", "Nb -3.282 0 -3.282", "Nb -3.282 -3.282 0"]}}, "run_times": ["r²SCAN relaxation of the perfect crystal (1 atoms): 4 s on 8 vCPUs (AMD EPYC).", "r²SCAN relaxations from several starts, without symmetry, in the DFT code (63 atoms): 984 s on 16 vCPUs (AMD EPYC).", "r²SCAN search for lower electronic states in the DFT code (63 atoms): 486 s on 16 vCPUs (AMD EPYC).", "PBEsol stresses of the perfect crystal, for its volume, in the DFT code (1 atoms): 7 s on 8 vCPUs (AMD EPYC).", "PBEsol search for lower electronic states in the DFT code (63 atoms): 202 s on 16 vCPUs (Intel Xeon 6975P-C).", "RPBE stresses of the perfect crystal, for its volume, in the DFT code (1 atoms): 7 s on 8 vCPUs (AMD EPYC).", "RPBE search for lower electronic states in the DFT code (63 atoms): 390 s on 16 vCPUs (Intel Xeon).", "r²SCAN relaxation (215 atoms): 351 s on 16 vCPUs (Intel Xeon 6975P-C).", "r²SCAN residual resistivity in the DFT code, 3 runs (63 to 215 atoms): 115 to 982 s each on 16 vCPUs (Intel Xeon, Intel Xeon 6975P-C).", "PBEsol residual resistivity in the DFT code (215 atoms): 779 s on 16 vCPUs (Intel Xeon).", "RPBE residual resistivity in the DFT code (215 atoms): 369 s on 16 vCPUs (AMD EPYC).", "LAK stresses of the perfect crystal, for its volume, in the DFT code (1 atoms): 10 s on 8 vCPUs (AMD EPYC).", "LAK residual resistivity in the DFT code (215 atoms): 473 s on 16 vCPUs (AMD EPYC).", "r²SCAN single point on the perfect supercell in the DFT code, 2 runs (64 to 216 atoms): 40 to 60 s each on 16 vCPUs (AMD EPYC, Intel Xeon).", "PBEsol single point on the perfect supercell in the DFT code (216 atoms): 57 s on 16 vCPUs (AMD EPYC).", "RPBE single point on the perfect supercell in the DFT code (216 atoms): 57 s on 16 vCPUs (AMD EPYC).", "r²SCAN stresses of the perfect crystal, for its volume, in the DFT code (1 atoms): 8 s on 8 vCPUs (AMD EPYC)."]}